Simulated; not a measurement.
{"material": "amorphous Si₀.₇Ta₀.₃O₂.₁₅ on GaN", "family": "amorphous insulators on GaN and silicon carbide", "design": {"channel": "GaN", "host": "Si", "guest": "Ta", "share": 0.3, "nitrogen": 0}, "what": "one periodic stack of amorphous Si₀.₇Ta₀.₃O₂.₁₅ and GaN(0001), with two interfaces", "formula": "Ga120Ta12H18N120O95Si28", "method": "Quenched from the melt with the learned potential PET-MAD, and partly relaxed in r²SCAN with the channel's inner planes held. The barriers use this stack's line-up, HSE06 edges for the channel, and dielectric-dependent PBE0 edges for the vibrating glass. The channel is two mirrored halves, whose backs are capped with hydrogen and face each other across a gap.", "check_against_measurements": {"summary": "Barriers for holes were compared with 18 photoemission values from three groups, mostly of simple oxides on GaN. A change of insulator within one group's values was 0.63 eV off, against 1.03 eV for predicting no change, but among the metal oxides alone it was hardly better than predicting no change. Barriers for electrons failed the same check (1.6 eV off, no better than no change), and oxynitrides, the interface's own dipole and the other properties are unchecked.", "properties": {"barrier for holes": {"bar": "missed, with an error in a change of 0.63 eV, where 0.5 was allowed and predicting no change gives 1.03", "least_change_taken_as_resolved": "0.65 eV"}}, "failed": {"barrier for electrons": "an error in a change of 1.63 eV, against a bar of 0.50 and 1.60 for predicting no change"}}, "known_limit": "Against 12 measured cases on GaN and SiC, ten of this method's conduction edges were within about 0.8 eV, as often high as low. MgO's was about 3 eV too low, and that of an oxide of Al and Ti 1.5 eV too high. So a change in the barrier for electrons between insulators was no better than predicting none.", "caveats": ["By our own rule, a cell is partly crystallised if its cations' strongest Bragg peak is over half a perfect crystal's. Glassy ones have 0.15 to 0.4 of it, and some lie between.", "The hybrid's gaps of these glasses can miss those of real films by about 2 eV either way. Silica's is 9.9 eV against a measured 8.9 (Afanas'ev and Stesmans, 2000), and MgO's barriers on GaN are 2.3 eV for holes and 0.1 for electrons, against a measured 1.2 and 2.8 (Supardan and colleagues, 2019)."], "against_photoemission": "This very pair wasn't compared. In the check's SiO₂ on GaN, the barrier for holes is within 0.1 eV of the median of 2 series of measurements (whose values span 1.2 eV). This design may miss by another amount.", "quench_ps": 13.8, "partly_crystallised": false, "strongest_bragg_peak_of_the_cations": 0.188, "barriers_ev": {"electrons": 3.277, "holes": 1.602}, "r2scan_gap_at_one_k_point_ev": 2.149, "largest_force_left_ev_angstrom": 0.173, "structure_from_learned_potential": {"lattice_angstrom": [[9.567, 5.524, 0.0], [-9.567, 5.524, 0.0], [0.0, 0.0, 49.544]], "sites_fractional": [["Ga", 0.0109, 0.5215, 0.5686], ["Ga", 0.1563, 0.8329, 0.568], ["Ga", 0.0119, 0.9938, 0.5641], ["Ga", 0.1752, 0.3373, 0.5648], ["Ga", 0.3376, 0.67, 0.561], ["Ga", 0.3287, 0.1615, 0.5682], ["Ga", 0.5045, 0.5012, 0.5649], ["Ga", 0.6711, 0.8366, 0.5695], ["Ga", 0.507, 0.0075, 0.5677], ["Ga", 0.6706, 0.3342, 0.5641], ["Ga", 0.8369, 0.6776, 0.5679], ["Ga", 0.8421, 0.1756, 0.5658], ["N", 0.176, 0.6758, 0.5524], ["N", 0.3346, 0.9975, 0.5553], ["N", 0.1701, 0.1685, 0.5524], ["N", 0.3418, 0.5065, 0.5521], ["N", 0.506, 0.8392, 0.5545], ["N", 0.4996, 0.3305, 0.5533], ["N", 0.6684, 0.6717, 0.5539], ["N", 0.8418, 0.0031, 0.5559], ["N", 0.6719, 0.1696, 0.5519], ["N", 0.8356, 0.5061, 0.5552], ["N", 0.9965, 0.825, 0.5498], ["N", 0.01, 0.3479, 0.5548], ["Ga", 0.1665, 0.668, 0.5133], ["Ga", 0.3331, 0.9993, 0.5152], ["Ga", 0.1677, 0.1665, 0.5135], ["Ga", 0.3346, 0.5003, 0.5128], ["Ga", 0.5025, 0.8359, 0.5141], ["Ga", 0.4992, 0.3319, 0.514], ["Ga", 0.6681, 0.6683, 0.5145], ["Ga", 0.8343, 0.9999, 0.5149], ["Ga", 0.6668, 0.1667, 0.5133], ["Ga", 0.8343, 0.502, 0.5147], ["Ga", 0.9996, 0.8317, 0.5124], ["Ga", 0.0014, 0.3361, 0.5146], ["N", 0.0, 0.5, 0.501], ["N", 0.1667, 0.8333, 0.501], ["N", 0.0, 0.0, 0.501], ["N", 0.1667, 0.3333, 0.501], ["N", 0.3333, 0.6667, 0.501], ["N", 0.3333, 0.1667, 0.501], ["N", 0.5, 0.5, 0.501], ["N", 0.6667, 0.8333, 0.501], ["N", 0.5, 0.0, 0.501], ["N", 0.6667, 0.3333, 0.501], ["N", 0.8333, 0.6667, 0.501], ["N", 0.8333, 0.1667, 0.501], ["Ga", 0.0, 0.5, 0.4615], ["Ga", 0.1667, 0.8333, 0.4615], ["Ga", 0.0, 0.0, 0.4615], ["Ga", 0.1667, 0.3333, 0.4615], ["Ga", 0.3333, 0.6667, 0.4615], ["Ga", 0.3333, 0.1667, 0.4615], ["Ga", 0.5, 0.5, 0.4615], ["Ga", 0.6667, 0.8333, 0.4615], ["Ga", 0.5, 0.0, 0.4615], ["Ga", 0.6667, 0.3333, 0.4615], ["Ga", 0.8333, 0.6667, 0.4615], ["Ga", 0.8333, 0.1667, 0.4615], ["N", 0.1667, 0.6667, 0.4486], ["N", 0.3333, 1.0, 0.4486], ["N", 0.1667, 0.1667, 0.4486], ["N", 0.3333, 0.5, 0.4486], ["N", 0.5, 0.8333, 0.4486], ["N", 0.5, 0.3333, 0.4486], ["N", 0.6667, 0.6667, 0.4486], ["N", 0.8333, 1.0, 0.4486], ["N", 0.6667, 0.1667, 0.4486], ["N", 0.8333, 0.5, 0.4486], ["N", 0.0, 0.8333, 0.4486], ["N", 1.0, 0.3333, 0.4486], ["Ga", 0.1667, 0.6667, 0.4091], ["Ga", 0.3333, 1.0, 0.4091], ["Ga", 0.1667, 0.1667, 0.4091], ["Ga", 0.3333, 0.5, 0.4091], ["Ga", 0.5, 0.8333, 0.4091], ["Ga", 0.5, 0.3333, 0.4091], ["Ga", 0.6667, 0.6667, 0.4091], ["Ga", 0.8333, 1.0, 0.4091], ["Ga", 0.6667, 0.1667, 0.4091], ["Ga", 0.8333, 0.5, 0.4091], ["Ga", 0.0, 0.8333, 0.4091], ["Ga", 1.0, 0.3333, 0.4091], ["N", 0.0, 0.5, 0.3961], ["N", 0.1667, 0.8333, 0.3961], ["N", 0.0, 0.0, 0.3961], ["N", 0.1667, 0.3333, 0.3961], ["N", 0.3333, 0.6667, 0.3961], ["N", 0.3333, 0.1667, 0.3961], ["N", 0.5, 0.5, 0.3961], ["N", 0.6667, 0.8333, 0.3961], ["N", 0.5, 0.0, 0.3961], ["N", 0.6667, 0.3333, 0.3961], ["N", 0.8333, 0.6667, 0.3961], ["N", 0.8333, 0.1667, 0.3961], ["Ga", 0.0, 0.5, 0.3566], ["Ga", 0.1667, 0.8333, 0.3566], ["Ga", 0.0, 0.0, 0.3566], ["Ga", 0.1667, 0.3333, 0.3566], ["Ga", 0.3333, 0.6667, 0.3566], ["Ga", 0.3333, 0.1667, 0.3566], ["Ga", 0.5, 0.5, 0.3566], ["Ga", 0.6667, 0.8333, 0.3566], ["Ga", 0.5, 0.0, 0.3566], ["Ga", 0.6667, 0.3333, 0.3566], ["Ga", 0.8333, 0.6667, 0.3566], ["Ga", 0.8333, 0.1667, 0.3566], ["N", 0.1667, 0.6667, 0.3437], ["N", 0.3333, 1.0, 0.3437], ["N", 0.1667, 0.1667, 0.3437], ["N", 0.3333, 0.5, 0.3437], ["N", 0.5, 0.8333, 0.3437], ["N", 0.5, 0.3333, 0.3437], ["N", 0.6667, 0.6667, 0.3437], ["N", 0.8333, 1.0, 0.3437], ["N", 0.6667, 0.1667, 0.3437], ["N", 0.8333, 0.5, 0.3437], ["N", 0.0, 0.8333, 0.3437], ["N", 1.0, 0.3333, 0.3437], ["H", 0.3333, 1.0, 0.3231], ["H", 0.1667, 0.1667, 0.3231], ["H", 0.3333, 0.5, 0.3231], ["H", 0.5, 0.8333, 0.3231], ["H", 0.6667, 0.6667, 0.3231], ["H", 0.6667, 0.1667, 0.3231], ["H", 0.8333, 0.5, 0.3231], ["H", 0.0, 0.8333, 0.3231], ["H", 1.0, 0.3333, 0.3231], ["Ga", 0.0044, 0.5002, 0.9986], ["Ga", 0.1668, 0.8359, 0.0018], ["Ga", 0.9948, 0.9949, 0.0018], ["Ga", 0.1634, 0.3338, 0.0018], ["Ga", 0.3308, 0.6659, 0.0034], ["Ga", 0.3394, 0.1631, 0.9993], ["Ga", 0.4946, 0.4991, 0.0011], ["Ga", 0.6595, 0.8271, 0.0008], ["Ga", 0.4949, 0.994, 0.9981], ["Ga", 0.6615, 0.3301, 0.005], ["Ga", 0.8306, 0.6678, 0.9984], ["Ga", 0.8349, 0.1654, 0.9983], ["N", 0.1633, 0.6676, 0.0139], ["N", 0.3365, 0.9996, 0.0141], ["N", 0.1668, 0.1622, 0.0108], ["N", 0.3301, 0.4993, 0.0149], ["N", 0.4977, 0.833, 0.0146], ["N", 0.4985, 0.3342, 0.0142], ["N", 0.6643, 0.6624, 0.0131], ["N", 0.8297, 0.9967, 0.0124], ["N", 0.6651, 0.1632, 0.0111], ["N", 0.833, 0.4993, 0.0107], ["N", 0.995, 0.831, 0.0135], ["N", 0.9946, 0.3315, 0.0134], ["Ga", 0.1662, 0.6668, 0.0529], ["Ga", 0.3347, 0.0001, 0.0526], ["Ga", 0.1675, 0.1661, 0.052], ["Ga", 0.3334, 0.5003, 0.0534], ["Ga", 0.4999, 0.8339, 0.053], ["Ga", 0.4989, 0.3336, 0.0533], ["Ga", 0.6666, 0.6661, 0.0522], ["Ga", 0.8325, 0.9996, 0.0523], ["Ga", 0.6662, 0.1642, 0.052], ["Ga", 0.835, 0.5016, 0.052], ["Ga", 0.9992, 0.8328, 0.0528], ["Ga", 0.9988, 0.3334, 0.0523], ["N", 0.0, 0.5, 0.0653], ["N", 0.1667, 0.8333, 0.0653], ["N", 0.0, 0.0, 0.0653], ["N", 0.1667, 0.3333, 0.0653], ["N", 0.3333, 0.6667, 0.0653], ["N", 0.3333, 0.1667, 0.0653], ["N", 0.5, 0.5, 0.0653], ["N", 0.6667, 0.8333, 0.0653], ["N", 0.5, 0.0, 0.0653], ["N", 0.6667, 0.3333, 0.0653], ["N", 0.8333, 0.6667, 0.0653], ["N", 0.8333, 0.1667, 0.0653], ["Ga", 0.0, 0.5, 0.1048], ["Ga", 0.1667, 0.8333, 0.1048], ["Ga", 0.0, 0.0, 0.1048], ["Ga", 0.1667, 0.3333, 0.1048], ["Ga", 0.3333, 0.6667, 0.1048], ["Ga", 0.3333, 0.1667, 0.1048], ["Ga", 0.5, 0.5, 0.1048], ["Ga", 0.6667, 0.8333, 0.1048], ["Ga", 0.5, 0.0, 0.1048], ["Ga", 0.6667, 0.3333, 0.1048], ["Ga", 0.8333, 0.6667, 0.1048], ["Ga", 0.8333, 0.1667, 0.1048], ["N", 0.1667, 0.6667, 0.1178], ["N", 0.3333, 1.0, 0.1178], ["N", 0.1667, 0.1667, 0.1178], ["N", 0.3333, 0.5, 0.1178], ["N", 0.5, 0.8333, 0.1178], ["N", 0.5, 0.3333, 0.1178], ["N", 0.6667, 0.6667, 0.1178], ["N", 0.8333, 1.0, 0.1178], ["N", 0.6667, 0.1667, 0.1178], ["N", 0.8333, 0.5, 0.1178], ["N", 0.0, 0.8333, 0.1178], ["N", 1.0, 0.3333, 0.1178], ["Ga", 0.1667, 0.6667, 0.1573], ["Ga", 0.3333, 1.0, 0.1573], ["Ga", 0.1667, 0.1667, 0.1573], ["Ga", 0.3333, 0.5, 0.1573], ["Ga", 0.5, 0.8333, 0.1573], ["Ga", 0.5, 0.3333, 0.1573], ["Ga", 0.6667, 0.6667, 0.1573], ["Ga", 0.8333, 1.0, 0.1573], ["Ga", 0.6667, 0.1667, 0.1573], ["Ga", 0.8333, 0.5, 0.1573], ["Ga", 0.0, 0.8333, 0.1573], ["Ga", 1.0, 0.3333, 0.1573], ["N", 0.0, 0.5, 0.1702], ["N", 0.1667, 0.8333, 0.1702], ["N", 0.0, 0.0, 0.1702], ["N", 0.1667, 0.3333, 0.1702], ["N", 0.3333, 0.6667, 0.1702], ["N", 0.3333, 0.1667, 0.1702], ["N", 0.5, 0.5, 0.1702], ["N", 0.6667, 0.8333, 0.1702], ["N", 0.5, 0.0, 0.1702], ["N", 0.6667, 0.3333, 0.1702], ["N", 0.8333, 0.6667, 0.1702], ["N", 0.8333, 0.1667, 0.1702], ["Ga", 0.0, 0.5, 0.2097], ["Ga", 0.1667, 0.8333, 0.2097], ["Ga", 0.0, 0.0, 0.2097], ["Ga", 0.1667, 0.3333, 0.2097], ["Ga", 0.3333, 0.6667, 0.2097], ["Ga", 0.3333, 0.1667, 0.2097], ["Ga", 0.5, 0.5, 0.2097], ["Ga", 0.6667, 0.8333, 0.2097], ["Ga", 0.5, 0.0, 0.2097], ["Ga", 0.6667, 0.3333, 0.2097], ["Ga", 0.8333, 0.6667, 0.2097], ["Ga", 0.8333, 0.1667, 0.2097], ["N", 0.1667, 0.6667, 0.2226], ["N", 0.3333, 1.0, 0.2226], ["N", 0.1667, 0.1667, 0.2226], ["N", 0.3333, 0.5, 0.2226], ["N", 0.5, 0.8333, 0.2226], ["N", 0.5, 0.3333, 0.2226], ["N", 0.6667, 0.6667, 0.2226], ["N", 0.8333, 1.0, 0.2226], ["N", 0.6667, 0.1667, 0.2226], ["N", 0.8333, 0.5, 0.2226], ["N", 0.0, 0.8333, 0.2226], ["N", 1.0, 0.3333, 0.2226], ["H", 0.3333, 1.0, 0.2432], ["H", 0.1667, 0.1667, 0.2432], ["H", 0.3333, 0.5, 0.2432], ["H", 0.5, 0.8333, 0.2432], ["H", 0.6667, 0.6667, 0.2432], ["H", 0.6667, 0.1667, 0.2432], ["H", 0.8333, 0.5, 0.2432], ["H", 0.0, 0.8333, 0.2432], ["H", 1.0, 0.3333, 0.2432], ["O", 0.8374, 0.1496, 0.874], ["O", 0.4936, 0.952, 0.9622], ["O", 0.2863, 0.8978, 0.8626], ["O", 0.1029, 0.2136, 0.8672], ["O", 0.7686, 0.5477, 0.6837], ["O", 0.4899, 0.3854, 0.6555], ["O", 0.1497, 0.6007, 0.7384], ["Si", 0.0036, 0.1346, 0.6495], ["Si", 0.695, 0.0822, 0.8922], ["O", 0.6774, 0.2128, 0.9005], ["Si", 0.4916, 0.8127, 0.9517], ["O", 0.6082, 0.7315, 0.8749], ["Si", 0.8809, 0.8056, 0.9388], ["O", 0.041, 0.6736, 0.8775], ["O", 0.3757, 0.1933, 0.6051], ["O", 0.0577, 0.2774, 0.6333], ["Si", 0.4154, 0.299, 0.8277], ["O", 0.1899, 0.2967, 0.723], ["O", 0.8665, 0.4875, 0.7368], ["Ta", 0.0011, 0.4363, 0.7562], ["Ta", 0.4259, 0.6369, 0.8911], ["Si", 0.1191, 0.8929, 0.7088], ["Si", 0.201, 0.4065, 0.6226], ["Ta", 0.6089, 0.1013, 0.6804], ["O", 0.0476, 0.1705, 0.6804], ["O", 0.1607, 0.0538, 0.7109], ["O", 0.2537, 0.8861, 0.7919], ["O", 0.8375, 0.8044, 0.6553], ["O", 0.7228, 0.0117, 0.9192], ["O", 0.2109, 0.8741, 0.6864], ["O", 0.0438, 0.6618, 0.5968], ["O", 0.9579, 0.7922, 0.7002], ["O", 0.0096, 0.4831, 0.6515], ["O", 0.8619, 0.7693, 0.6013], ["Si", 0.3771, 0.0318, 0.8041], ["Ta", 0.5887, 0.3105, 0.885], ["Si", 0.8214, 0.1062, 0.7271], ["Ta", 0.0195, 0.4992, 0.8181], ["Si", 0.2618, 0.3687, 0.7515], ["O", 0.7712, 0.7538, 0.914], ["O", 0.8274, 0.7054, 0.8624], ["O", 0.3056, 0.0108, 0.9234], ["O", 0.1504, 0.8511, 0.7385], ["Si", 0.875, 0.7022, 0.6737], ["O", 0.0905, 0.6124, 0.7849], ["Si", 0.4518, 0.9927, 0.8563], ["Si", 0.4673, 0.2819, 0.7723], ["O", 0.0815, 0.386, 0.8342], ["Si", 0.295, 0.8921, 0.6587], ["O", 0.9412, 0.0625, 0.7275], ["O", 0.2962, 0.6939, 0.8809], ["O", 0.5474, 0.4964, 0.6014], ["O", 0.0285, 0.8476, 0.9242], ["Si", 0.882, 0.5961, 0.8661], ["Ta", 0.5205, 0.3448, 0.6202], ["Si", 0.4499, 0.5082, 0.6635], ["O", 0.5771, 0.3474, 0.748], ["O", 0.9816, 0.704, 0.6497], ["O", 0.169, 0.8938, 0.9679], ["O", 0.856, 0.1627, 0.9621], ["O", 0.904, 0.3736, 0.7901], ["O", 0.4526, 0.1294, 0.7779], ["O", 0.4496, 0.4651, 0.9655], ["O", 0.4743, 0.994, 0.8238], ["Ta", 0.3067, 0.4028, 0.9407], ["O", 0.1194, 0.963, 0.5916], ["Si", 0.1961, 0.355, 0.8493], ["O", 0.8955, 0.264, 0.7386], ["O", 0.0757, 0.0428, 0.6396], ["O", 0.5694, 0.6571, 0.6534], ["Ta", 0.0185, 0.8668, 0.6247], ["O", 0.5091, 0.3682, 0.8551], ["Si", 0.5352, 0.8873, 0.7317], ["O", 0.1694, 0.663, 0.8344], ["O", 0.8385, 0.692, 0.9623], ["Ta", 0.2214, 0.7661, 0.7607], ["Ta", 0.6823, 0.849, 0.6424], ["Si", 0.7726, 0.7865, 0.8818], ["O", 0.696, 0.2019, 0.647], ["O", 0.3314, 0.6796, 0.965], ["O", 0.4405, 0.5034, 0.912], ["O", 0.4295, 0.5084, 0.6953], ["O", 0.0467, 0.5335, 0.9629], ["O", 0.8327, 0.2118, 0.6011], ["Si", 0.0855, 0.1462, 0.7104], ["Ta", 0.1161, 0.6331, 0.6333], ["O", 0.5146, 0.3665, 0.8011], ["O", 0.2845, 0.7396, 0.6547], ["O", 0.1936, 0.738, 0.9292], ["O", 0.5621, 0.9674, 0.8742], ["O", 0.165, 0.3604, 0.9663], ["O", 0.4279, 0.1795, 0.9669], ["Si", 0.6902, 0.1813, 0.615], ["O", 0.5457, 0.7556, 0.7202], ["O", 0.1436, 0.3889, 0.7672], ["O", 0.4733, 0.7686, 0.9208], ["O", 0.8842, 0.5169, 0.8381], ["O", 0.4938, 0.2843, 0.9173], ["O", 0.3077, 0.4631, 0.6475], ["O", 0.7715, 0.1107, 0.6967], ["O", 0.8891, 0.9496, 0.877], ["O", 0.4331, 0.0404, 0.6608], ["Si", 0.3719, 0.1651, 0.9363], ["O", 0.2038, 0.8802, 0.6311], ["O", 0.9876, 0.1477, 0.9153], ["O", 0.5514, 0.0471, 0.6035], ["O", 0.6867, 0.9973, 0.7448], ["O", 0.6118, 0.7925, 0.9655], ["O", 0.2503, 0.3467, 0.598], ["O", 0.1888, 0.5373, 0.6092], ["O", 0.2218, 0.5135, 0.9242], ["Si", 0.9591, 0.116, 0.8828], ["O", 0.8434, 0.034, 0.642], ["Ta", 0.7043, 0.4433, 0.7186], ["Si", 0.5096, 0.5952, 0.7223], ["Si", 0.8649, 0.0716, 0.9381], ["O", 0.3167, 0.2707, 0.7653], ["O", 0.8962, 0.9521, 0.9527], ["O", 0.4113, 0.8295, 0.7546], ["Si", 0.1954, 0.7297, 0.8643], ["O", 0.7677, 0.4754, 0.8854], ["O", 0.2546, 0.2137, 0.9353], ["O", 0.6722, 0.3229, 0.6046], ["O", 0.3989, 0.5211, 0.7468], ["O", 0.4871, 0.1443, 0.866], ["O", 0.6396, 0.2707, 0.6991], ["O", 0.5922, 0.9219, 0.661], ["O", 0.2849, 0.3276, 0.8269], ["O", 0.3085, 0.4826, 0.8669], ["Si", 0.1745, 0.8701, 0.9361], ["O", 0.4977, 0.9675, 0.709], ["Si", 0.1841, 0.6047, 0.9445], ["O", 0.3377, 0.1282, 0.8233], ["O", 0.6484, 0.5836, 0.7256], ["O", 0.6377, 0.8323, 0.6058]]}, "structure_after_r2scan": {"lattice_angstrom": [[9.567, 5.524, 0.0], [-9.567, 5.524, 0.0], [0.0, 0.0, 49.544]], "sites_fractional": [["Ga", 0.0039, 0.5146, 0.5688], ["Ga", 0.1598, 0.8411, 0.5661], ["Ga", 0.0101, 0.991, 0.5651], ["Ga", 0.1778, 0.3373, 0.5649], ["Ga", 0.3345, 0.6678, 0.5616], ["Ga", 0.3324, 0.1648, 0.5691], ["Ga", 0.5022, 0.4955, 0.5681], ["Ga", 0.6686, 0.8326, 0.5686], ["Ga", 0.505, 0.0043, 0.5663], ["Ga", 0.669, 0.3332, 0.5626], ["Ga", 0.8331, 0.6705, 0.5667], ["Ga", 0.8393, 0.171, 0.5671], ["N", 0.1719, 0.6759, 0.5537], ["N", 0.3355, 0.0014, 0.5544], ["N", 0.1694, 0.1657, 0.5532], ["N", 0.3427, 0.5071, 0.5522], ["N", 0.5035, 0.8359, 0.554], ["N", 0.4977, 0.3299, 0.5531], ["N", 0.6638, 0.666, 0.5542], ["N", 0.8405, 0.0004, 0.556], ["N", 0.6726, 0.1672, 0.5516], ["N", 0.8345, 0.5038, 0.5535], ["N", 0.9943, 0.8241, 0.5496], ["N", 0.0082, 0.3434, 0.5557], ["Ga", 0.1661, 0.6681, 0.5139], ["Ga", 0.3337, 0.0009, 0.5147], ["Ga", 0.1676, 0.1659, 0.514], ["Ga", 0.3356, 0.5006, 0.5131], ["Ga", 0.5019, 0.835, 0.514], ["Ga", 0.4985, 0.3326, 0.5141], ["Ga", 0.6663, 0.6665, 0.5148], ["Ga", 0.8344, 0.9998, 0.5151], ["Ga", 0.6674, 0.1664, 0.5133], ["Ga", 0.8341, 0.5019, 0.5141], ["Ga", 0.9989, 0.8317, 0.5122], ["Ga", 0.0007, 0.3351, 0.5151], ["N", 0.0, 0.5, 0.501], ["N", 0.1667, 0.8333, 0.501], ["N", 0.0, 0.0, 0.501], ["N", 0.1667, 0.3333, 0.501], ["N", 0.3333, 0.6667, 0.501], ["N", 0.3333, 0.1667, 0.501], ["N", 0.5, 0.5, 0.501], ["N", 0.6667, 0.8333, 0.501], ["N", 0.5, 0.0, 0.501], ["N", 0.6667, 0.3333, 0.501], ["N", 0.8333, 0.6667, 0.501], ["N", 0.8333, 0.1667, 0.501], ["Ga", 0.0, 0.5, 0.4615], ["Ga", 0.1667, 0.8333, 0.4615], ["Ga", 0.0, 0.0, 0.4615], ["Ga", 0.1667, 0.3333, 0.4615], ["Ga", 0.3333, 0.6667, 0.4615], ["Ga", 0.3333, 0.1667, 0.4615], ["Ga", 0.5, 0.5, 0.4615], ["Ga", 0.6667, 0.8333, 0.4615], ["Ga", 0.5, 0.0, 0.4615], ["Ga", 0.6667, 0.3333, 0.4615], ["Ga", 0.8333, 0.6667, 0.4615], ["Ga", 0.8333, 0.1667, 0.4615], ["N", 0.1667, 0.6667, 0.4486], ["N", 0.3333, 1.0, 0.4486], ["N", 0.1667, 0.1667, 0.4486], ["N", 0.3333, 0.5, 0.4486], ["N", 0.5, 0.8333, 0.4486], ["N", 0.5, 0.3333, 0.4486], ["N", 0.6667, 0.6667, 0.4486], ["N", 0.8333, 1.0, 0.4486], ["N", 0.6667, 0.1667, 0.4486], ["N", 0.8333, 0.5, 0.4486], ["N", 0.0, 0.8333, 0.4486], ["N", 1.0, 0.3333, 0.4486], ["Ga", 0.1667, 0.6667, 0.4091], ["Ga", 0.3333, 1.0, 0.4091], ["Ga", 0.1667, 0.1667, 0.4091], ["Ga", 0.3333, 0.5, 0.4091], ["Ga", 0.5, 0.8333, 0.4091], ["Ga", 0.5, 0.3333, 0.4091], ["Ga", 0.6667, 0.6667, 0.4091], ["Ga", 0.8333, 1.0, 0.4091], ["Ga", 0.6667, 0.1667, 0.4091], ["Ga", 0.8333, 0.5, 0.4091], ["Ga", 0.0, 0.8333, 0.4091], ["Ga", 1.0, 0.3333, 0.4091], ["N", 0.0, 0.5, 0.3961], ["N", 0.1667, 0.8333, 0.3961], ["N", 0.0, 0.0, 0.3961], ["N", 0.1667, 0.3333, 0.3961], ["N", 0.3333, 0.6667, 0.3961], ["N", 0.3333, 0.1667, 0.3961], ["N", 0.5, 0.5, 0.3961], ["N", 0.6667, 0.8333, 0.3961], ["N", 0.5, 0.0, 0.3961], ["N", 0.6667, 0.3333, 0.3961], ["N", 0.8333, 0.6667, 0.3961], ["N", 0.8333, 0.1667, 0.3961], ["Ga", 0.0, 0.5, 0.3566], ["Ga", 0.1667, 0.8333, 0.3566], ["Ga", 0.0, 0.0, 0.3566], ["Ga", 0.1667, 0.3333, 0.3566], ["Ga", 0.3333, 0.6667, 0.3566], ["Ga", 0.3333, 0.1667, 0.3566], ["Ga", 0.5, 0.5, 0.3566], ["Ga", 0.6667, 0.8333, 0.3566], ["Ga", 0.5, 0.0, 0.3566], ["Ga", 0.6667, 0.3333, 0.3566], ["Ga", 0.8333, 0.6667, 0.3566], ["Ga", 0.8333, 0.1667, 0.3566], ["N", 0.1667, 0.6667, 0.3437], ["N", 0.3333, 1.0, 0.3437], ["N", 0.1667, 0.1667, 0.3437], ["N", 0.3333, 0.5, 0.3437], ["N", 0.5, 0.8333, 0.3437], ["N", 0.5, 0.3333, 0.3437], ["N", 0.6667, 0.6667, 0.3437], ["N", 0.8333, 1.0, 0.3437], ["N", 0.6667, 0.1667, 0.3437], ["N", 0.8333, 0.5, 0.3437], ["N", 0.0, 0.8333, 0.3437], ["N", 1.0, 0.3333, 0.3437], ["H", 0.3333, 1.0, 0.3231], ["H", 0.1667, 0.1667, 0.3231], ["H", 0.3333, 0.5, 0.3231], ["H", 0.5, 0.8333, 0.3231], ["H", 0.6667, 0.6667, 0.3231], ["H", 0.6667, 0.1667, 0.3231], ["H", 0.8333, 0.5, 0.3231], ["H", 0.0, 0.8333, 0.3231], ["H", 1.0, 0.3333, 0.3231], ["Ga", 0.0034, 0.4998, 0.9984], ["Ga", 0.1653, 0.8357, 0.0015], ["Ga", 0.9944, 0.9941, 0.0012], ["Ga", 0.1634, 0.3344, 0.0014], ["Ga", 0.3296, 0.6657, 0.003], ["Ga", 0.3393, 0.1631, 0.9984], ["Ga", 0.4939, 0.4984, 0.0007], ["Ga", 0.6579, 0.8262, 0.0001], ["Ga", 0.4941, 0.9934, 0.9979], ["Ga", 0.6618, 0.3301, 0.0045], ["Ga", 0.8294, 0.6669, 0.9983], ["Ga", 0.8345, 0.1648, 0.9982], ["N", 0.1628, 0.6677, 0.0137], ["N", 0.3355, 0.9996, 0.0137], ["N", 0.1666, 0.1626, 0.0105], ["N", 0.3301, 0.4999, 0.0147], ["N", 0.4967, 0.8323, 0.0145], ["N", 0.4981, 0.3333, 0.0138], ["N", 0.6632, 0.6623, 0.0129], ["N", 0.829, 0.9955, 0.0122], ["N", 0.6645, 0.1628, 0.0111], ["N", 0.8327, 0.4992, 0.0109], ["N", 0.9937, 0.8302, 0.0135], ["N", 0.9941, 0.3312, 0.0133], ["Ga", 0.1662, 0.6669, 0.0527], ["Ga", 0.3346, 0.0001, 0.0523], ["Ga", 0.1674, 0.1661, 0.0517], ["Ga", 0.3334, 0.5005, 0.0532], ["Ga", 0.4997, 0.8337, 0.0528], ["Ga", 0.4987, 0.3335, 0.053], ["Ga", 0.6663, 0.6662, 0.052], ["Ga", 0.8323, 0.9993, 0.0521], ["Ga", 0.666, 0.1642, 0.0519], ["Ga", 0.8349, 0.5015, 0.0518], ["Ga", 0.9989, 0.8327, 0.0526], ["Ga", 0.9988, 0.3334, 0.0522], ["N", 0.0, 0.5, 0.0653], ["N", 0.1667, 0.8333, 0.0653], ["N", 0.0, 0.0, 0.0653], ["N", 0.1667, 0.3333, 0.0653], ["N", 0.3333, 0.6667, 0.0653], ["N", 0.3333, 0.1667, 0.0653], ["N", 0.5, 0.5, 0.0653], ["N", 0.6667, 0.8333, 0.0653], ["N", 0.5, 0.0, 0.0653], ["N", 0.6667, 0.3333, 0.0653], ["N", 0.8333, 0.6667, 0.0653], ["N", 0.8333, 0.1667, 0.0653], ["Ga", 0.0, 0.5, 0.1048], ["Ga", 0.1667, 0.8333, 0.1048], ["Ga", 0.0, 0.0, 0.1048], ["Ga", 0.1667, 0.3333, 0.1048], ["Ga", 0.3333, 0.6667, 0.1048], ["Ga", 0.3333, 0.1667, 0.1048], ["Ga", 0.5, 0.5, 0.1048], ["Ga", 0.6667, 0.8333, 0.1048], ["Ga", 0.5, 0.0, 0.1048], ["Ga", 0.6667, 0.3333, 0.1048], ["Ga", 0.8333, 0.6667, 0.1048], ["Ga", 0.8333, 0.1667, 0.1048], ["N", 0.1667, 0.6667, 0.1178], ["N", 0.3333, 1.0, 0.1178], ["N", 0.1667, 0.1667, 0.1178], ["N", 0.3333, 0.5, 0.1178], ["N", 0.5, 0.8333, 0.1178], ["N", 0.5, 0.3333, 0.1178], ["N", 0.6667, 0.6667, 0.1178], ["N", 0.8333, 1.0, 0.1178], ["N", 0.6667, 0.1667, 0.1178], ["N", 0.8333, 0.5, 0.1178], ["N", 0.0, 0.8333, 0.1178], ["N", 1.0, 0.3333, 0.1178], ["Ga", 0.1667, 0.6667, 0.1573], ["Ga", 0.3333, 1.0, 0.1573], ["Ga", 0.1667, 0.1667, 0.1573], ["Ga", 0.3333, 0.5, 0.1573], ["Ga", 0.5, 0.8333, 0.1573], ["Ga", 0.5, 0.3333, 0.1573], ["Ga", 0.6667, 0.6667, 0.1573], ["Ga", 0.8333, 1.0, 0.1573], ["Ga", 0.6667, 0.1667, 0.1573], ["Ga", 0.8333, 0.5, 0.1573], ["Ga", 0.0, 0.8333, 0.1573], ["Ga", 1.0, 0.3333, 0.1573], ["N", 0.0, 0.5, 0.1702], ["N", 0.1667, 0.8333, 0.1702], ["N", 0.0, 0.0, 0.1702], ["N", 0.1667, 0.3333, 0.1702], ["N", 0.3333, 0.6667, 0.1702], ["N", 0.3333, 0.1667, 0.1702], ["N", 0.5, 0.5, 0.1702], ["N", 0.6667, 0.8333, 0.1702], ["N", 0.5, 0.0, 0.1702], ["N", 0.6667, 0.3333, 0.1702], ["N", 0.8333, 0.6667, 0.1702], ["N", 0.8333, 0.1667, 0.1702], ["Ga", 0.0, 0.5, 0.2097], ["Ga", 0.1667, 0.8333, 0.2097], ["Ga", 0.0, 0.0, 0.2097], ["Ga", 0.1667, 0.3333, 0.2097], ["Ga", 0.3333, 0.6667, 0.2097], ["Ga", 0.3333, 0.1667, 0.2097], ["Ga", 0.5, 0.5, 0.2097], ["Ga", 0.6667, 0.8333, 0.2097], ["Ga", 0.5, 0.0, 0.2097], ["Ga", 0.6667, 0.3333, 0.2097], ["Ga", 0.8333, 0.6667, 0.2097], ["Ga", 0.8333, 0.1667, 0.2097], ["N", 0.1667, 0.6667, 0.2226], ["N", 0.3333, 1.0, 0.2226], ["N", 0.1667, 0.1667, 0.2226], ["N", 0.3333, 0.5, 0.2226], ["N", 0.5, 0.8333, 0.2226], ["N", 0.5, 0.3333, 0.2226], ["N", 0.6667, 0.6667, 0.2226], ["N", 0.8333, 1.0, 0.2226], ["N", 0.6667, 0.1667, 0.2226], ["N", 0.8333, 0.5, 0.2226], ["N", 0.0, 0.8333, 0.2226], ["N", 1.0, 0.3333, 0.2226], ["H", 0.3333, 1.0, 0.2432], ["H", 0.1667, 0.1667, 0.2432], ["H", 0.3333, 0.5, 0.2432], ["H", 0.5, 0.8333, 0.2432], ["H", 0.6667, 0.6667, 0.2432], ["H", 0.6667, 0.1667, 0.2432], ["H", 0.8333, 0.5, 0.2432], ["H", 0.0, 0.8333, 0.2432], ["H", 1.0, 0.3333, 0.2432], ["O", 0.8208, 0.1478, 0.8758], ["O", 0.4883, 0.9504, 0.9622], ["O", 0.2908, 0.9088, 0.8635], ["O", 0.0825, 0.2061, 0.8665], ["O", 0.748, 0.5269, 0.6835], ["O", 0.4863, 0.3838, 0.656], ["O", 0.1299, 0.5926, 0.7369], ["Si", 0.005, 0.1164, 0.6478], ["Si", 0.6766, 0.0706, 0.8934], ["O", 0.6442, 0.1894, 0.9034], ["Si", 0.4849, 0.8112, 0.9512], ["O", 0.5914, 0.7237, 0.8748], ["Si", 0.8686, 0.7987, 0.9386], ["O", 0.0327, 0.6823, 0.8767], ["O", 0.3847, 0.1912, 0.606], ["O", 0.0647, 0.2418, 0.6262], ["Si", 0.3939, 0.2816, 0.8282], ["O", 0.1791, 0.2816, 0.7227], ["O", 0.8457, 0.4723, 0.7369], ["Ta", 0.9867, 0.4275, 0.7558], ["Ta", 0.4089, 0.6316, 0.8909], ["Si", 0.0975, 0.8769, 0.7075], ["Si", 0.2046, 0.3904, 0.6213], ["Ta", 0.5841, 0.0894, 0.6792], ["O", 0.0511, 0.178, 0.6776], ["O", 0.1418, 0.0388, 0.707], ["O", 0.2317, 0.877, 0.7904], ["O", 0.8164, 0.7758, 0.6536], ["O", 0.7109, 0.0018, 0.92], ["O", 0.1855, 0.8467, 0.6859], ["O", 0.0119, 0.6142, 0.5999], ["O", 0.9354, 0.7755, 0.6996], ["O", 0.987, 0.4367, 0.6512], ["O", 0.8576, 0.7545, 0.6004], ["Si", 0.3587, 0.0163, 0.8035], ["Ta", 0.5817, 0.3006, 0.8833], ["Si", 0.8077, 0.1018, 0.7244], ["Ta", 0.0131, 0.5026, 0.8179], ["Si", 0.2463, 0.3552, 0.7512], ["O", 0.7582, 0.748, 0.9139], ["O", 0.8086, 0.6961, 0.8628], ["O", 0.2917, 0.0064, 0.9228], ["O", 0.1303, 0.8429, 0.7376], ["Si", 0.8559, 0.6805, 0.6733], ["O", 0.0862, 0.6058, 0.784], ["Si", 0.4552, 0.9913, 0.8541], ["Si", 0.4489, 0.2698, 0.773], ["O", 0.077, 0.3925, 0.8345], ["Si", 0.2713, 0.8593, 0.6588], ["O", 0.9242, 0.0539, 0.7227], ["O", 0.2806, 0.688, 0.8792], ["O", 0.5648, 0.4794, 0.6029], ["O", 0.0159, 0.8402, 0.924], ["Si", 0.8726, 0.5944, 0.8657], ["Ta", 0.5338, 0.3282, 0.6235], ["Si", 0.4371, 0.4975, 0.6637], ["O", 0.5564, 0.3364, 0.7484], ["O", 0.9646, 0.6759, 0.6507], ["O", 0.1593, 0.8909, 0.9677], ["O", 0.8525, 0.1597, 0.9621], ["O", 0.8943, 0.3731, 0.7904], ["O", 0.4374, 0.1185, 0.7781], ["O", 0.4454, 0.4589, 0.9655], ["O", 0.453, 0.968, 0.8216], ["Ta", 0.3027, 0.402, 0.9407], ["O", 0.115, 0.9511, 0.5926], ["Si", 0.1821, 0.348, 0.8494], ["O", 0.8836, 0.2555, 0.7377], ["O", 0.0671, 0.0111, 0.6423], ["O", 0.5437, 0.6526, 0.6533], ["Ta", 0.0071, 0.8398, 0.625], ["O", 0.4788, 0.3456, 0.8567], ["Si", 0.5213, 0.8773, 0.7306], ["O", 0.1582, 0.6746, 0.8334], ["O", 0.828, 0.6855, 0.9621], ["Ta", 0.2064, 0.7594, 0.7592], ["Ta", 0.6726, 0.8398, 0.6416], ["Si", 0.7555, 0.7797, 0.8818], ["O", 0.6423, 0.2125, 0.6435], ["O", 0.325, 0.6784, 0.9647], ["O", 0.4342, 0.505, 0.9127], ["O", 0.4164, 0.498, 0.6955], ["O", 0.0403, 0.5338, 0.9627], ["O", 0.8159, 0.1829, 0.6033], ["Si", 0.0746, 0.1386, 0.7077], ["Ta", 0.0912, 0.5925, 0.6345], ["O", 0.4959, 0.3523, 0.8021], ["O", 0.2604, 0.7068, 0.6562], ["O", 0.1848, 0.7354, 0.9289], ["O", 0.5508, 0.9542, 0.8742], ["O", 0.1632, 0.3703, 0.9663], ["O", 0.4223, 0.1776, 0.9655], ["Si", 0.6738, 0.1717, 0.6133], ["O", 0.5304, 0.7438, 0.7202], ["O", 0.1282, 0.3784, 0.766], ["O", 0.4616, 0.7676, 0.9203], ["O", 0.8757, 0.5198, 0.8373], ["O", 0.4735, 0.2749, 0.9141], ["O", 0.2887, 0.4389, 0.649], ["O", 0.7544, 0.1107, 0.6944], ["O", 0.8687, 0.9432, 0.8765], ["O", 0.4054, 0.0117, 0.6605], ["Si", 0.3614, 0.1619, 0.9352], ["O", 0.1871, 0.8461, 0.6302], ["O", 0.9761, 0.1396, 0.9151], ["O", 0.5373, 0.0342, 0.6023], ["O", 0.6744, 0.9909, 0.7423], ["O", 0.6031, 0.7881, 0.9652], ["O", 0.2786, 0.3595, 0.5963], ["O", 0.1811, 0.5165, 0.6097], ["O", 0.2152, 0.513, 0.9235], ["Si", 0.9413, 0.1096, 0.8827], ["O", 0.8422, 0.0177, 0.6423], ["Ta", 0.6833, 0.4275, 0.7189], ["Si", 0.495, 0.5834, 0.7225], ["Si", 0.8553, 0.0647, 0.9381], ["O", 0.2979, 0.2575, 0.7662], ["O", 0.8862, 0.9453, 0.9527], ["O", 0.3971, 0.825, 0.7533], ["Si", 0.1885, 0.7392, 0.8635], ["O", 0.7606, 0.4644, 0.8844], ["O", 0.2436, 0.2108, 0.9361], ["O", 0.6783, 0.3162, 0.6001], ["O", 0.3847, 0.5072, 0.7468], ["O", 0.5354, 0.1592, 0.8573], ["O", 0.6098, 0.2532, 0.6988], ["O", 0.5898, 0.9317, 0.657], ["O", 0.2653, 0.313, 0.827], ["O", 0.2965, 0.4715, 0.8677], ["Si", 0.163, 0.8657, 0.9358], ["O", 0.4821, 0.9528, 0.707], ["Si", 0.1775, 0.603, 0.9442], ["O", 0.321, 0.1113, 0.8237], ["O", 0.6352, 0.5736, 0.7255], ["O", 0.6354, 0.8224, 0.605]]}, "definitions": "The barrier for holes is the channel's valence edge less the insulator's, and that for electrons is the insulator's conduction edge less the channel's. By our own rule, the glass's valence edge passes over one filled level for every 20 anions, which in oxides usually puts it 0.2 to 0.7 eV under the highest, and with nitrogen can put it further. Its conduction edge passes over up to as many empty levels that are spread over fewer than ten atoms.", "run_times": ["r²SCAN and HSE06 on the channel's crystal (4 atoms): 11 s on 16 vCPUs (Intel Xeon).", "melt, quench and vibrations of the glass with PET-MAD, 6 runs (107 atoms): 2,480 to 3,565 s each on 4 vCPUs (AMD EPYC).", "r²SCAN relaxation of the glass in the DFT code, 6 runs (107 atoms): 156 to 542 s each on 16 vCPUs (Intel Xeon).", "levels of the glass in the DFT code, once with HSE06 and twice with dielectric-dependent PBE0, 6 runs (107 atoms): 221 to 719 s each on 16 vCPUs (AMD EPYC, Intel Xeon).", "melt and quench of the insulator on the channel with PET-MAD, 10 runs (303 atoms): 1,310 to 4,990 s each on 16 vCPUs (AMD EPYC).", "r²SCAN relaxation of the stack in the DFT code, 10 runs (393 atoms): 398 to 1,501 s each on 16 vCPUs (AMD EPYC, Intel Xeon)."]}